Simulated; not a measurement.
{"formula": "K2AgVS4", "space_group": "Fddd", "property": "relaxed structure and ground state", "method": {"name": "r²SCAN", "program": "ABINIT 10.8.3", "in_general": "The crystal is relaxed with density functional theory in ABINIT, a plane-wave PAW code, using r²SCAN, a meta-GGA functional, with spin. DFT starts from a learned potential's guess (PET-MAD or PET-OMat) where that lies near the starting structure, and from the starting structure too where the guess goes far. A few collinear magnetic orders are tried wherever a moment survives, and the relaxation keeps the starting symmetry unless such an order lowers it. All this is at 0 K, for perfectly ordered crystals, without zero-point energy, spin–orbit coupling, a Hubbard U or long-range dispersion forces. ABINIT's PAW files are the JTH set, which was made with PBE."}, "values": {"volume_Å3_per_atom": 26.42, "density_g_per_cm3": 2.87, "formation_energy_eV_per_atom": -1.118, "band_gap_eV": 1.53, "least_direct_gap_eV": 1.62, "magnetic_order": "none"}, "structure": {"origin_choice": 2, "cell": {"a": 5.798, "b": 13.048, "c": 22.348}, "sites": [["K", "16g", 0.125, 0.125, 0.4438], ["Ag", "8a", 0.125, 0.125, 0.125], ["V", "8b", 0.125, 0.125, 0.625], ["S", "32h", 0.0782, 0.2749, 0.9322]], "relaxed_in": "r²SCAN", "starting_structure": "a measured one from the Crystallography Open Database", "before_relaxation": {"space_group": "Fddd", "origin_choice": 2, "cell": {"a": 5.807, "b": 12.939, "c": 22.296}, "sites": [["K", "16g", 0.125, 0.125, 0.4442], ["Ag", "8a", 0.125, 0.125, 0.125], ["V", "8b", 0.125, 0.125, 0.625], ["S", "32h", 0.0781, 0.2739, 0.9324]]}}, "measured": ["Measured at an unlisted temperature: a = 5.807 Å, b = 12.939 Å and c = 22.296 Å (Bensch and Dürichen, Chemische Berichte, 1996; COD 1509426). The relaxed volume is 0.9% larger. In the measured cell, the relaxed fractional coordinates put every atom within 0.02 Å of its measured place."], "notes_on_the_results": {"notes": ["Relaxed K₂AgVS₄: space group Fddd, 16 atoms in the primitive cell, 26.42 Å³ per atom, 2.87 g/cm³", "Neighbours: K has 8 S at 3.28 to 3.73 Å. Ag has 4 S at 2.51 Å and 2 V at 2.90 Å [AgS₄ tetrahedron, angles 93 to 119°]. V has 4 S at 2.17 Å and 2 Ag at 2.90 Å [VS₄ tetrahedron, angles 106 to 114°]. S has 1 V at 2.17 Å, 1 Ag at 2.51 Å (V–S–Ag 76°) and 4 K at 3.28 to 3.73 Å. The shortest K–Ag distance is 3.89 Å and K–V 3.89 Å.", "Formation energy: −1.118 eV per atom, from bcc K (space group Im-3m), fcc Ag (space group Fm-3m), bcc V (space group Im-3m) and orthorhombic S₈ (space group Fddd).", "Magnetism: no moments survive from a start with parallel spins.", "Band gap (r²SCAN): 1.53 eV, indirect, from a point near k = (0.48, 0, 0) to Γ. The least direct gap is 1.62 eV, at a point near k = (0.48, 0, 0). Here k is in the reciprocal axes of the conventional cell."]}, "run_times": {"this_calculation": ["ABINIT, r²SCAN single point, 2 runs (16 atoms): 6.3 min (15 k-points, spin-polarised, light settings) and 10 min (75 k-points) on 16 vCPUs.", "The learned potential PET-OMat, finite-difference Hessian to precondition DFT's relaxation (16 atoms): 10 s on 4 vCPUs (AMD EPYC).", "ABINIT, r²SCAN relaxation (16 atoms, 15 k-points, 3 steps): 14 min on 16 vCPUs (Intel Xeon).", "ABINIT, r²SCAN single point with band energies (16 atoms, 20 k-points, bands at 95 k-points): 16 min on 16 vCPUs (AMD EPYC).", "Together these used 12 vCPU-hours."]}}